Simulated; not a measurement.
{"formula": "Sr2RhSbO6", "space_group": "P2_1/c", "property": "point defect", "of": {"defect": "Rh vacancy"}, "method": {"name": "r²SCAN supercell at one k-point, searched from several starting structures in PBEsol, corrected for its size, and set against HSE06's band edges", "program": "VASP 6.6.1, with our DFT code for the band edges and the permittivity, and pydefect 0.10.1 for the correction", "known_error": "This sort of defect wasn't checked systematically, but donors' levels deeper than 0.1 eV were 0.4 eV from measured ones on average, and anion vacancies' 0.6 eV, and localised holes were up to 0.8 eV too deep; formation energies were 0.5 eV off for Schottky and Frenkel pairs, nearly all in halides, and a like calculation of neutral oxygen vacancies was 0.8 eV off."}, "notes": ["Charges from +1 to −3 were calculated, in a supercell of 80 atoms whose images lie 11.2 Å apart. There, at one mean-value k-point, away from Γ, VASP relaxed 17 defect structures with PBEsol, and then, with r²SCAN, the best at each charge that the defect held. A relaxation stops, often at its first step in the second functional, once it is predicted to gain under 4 meV more in the first or 8 meV in the second, and that gain is counted. One that runs out of steps may have up to 50 meV left. The size correction (after Kumagai and Oba) uses a static permittivity of 14.4 to 15.7 by axis.", "At a charge of −1 or above, the vacancy's holes can bond the anions around it in many ways. So further starting structures brought those anions together, or moved one towards the empty site. The most promising new structures, if any, were also relaxed in r²SCAN, and count where it finds them clearly lower. A still lower one isn't ruled out."], "caution": "Some of these results are doubtful; see the notes after them.", "structure": {"cell": {"a": 5.649, "b": 5.61, "c": 9.743, "beta": 125.35}, "sites": [["Sr", "4e", 0.2438, 0.0292, 0.7491], ["Rh", "2a", 0, 0, 0], ["Sb", "2d", 0.5, 0, 0.5], ["O", "4e", 0.1867, 0.2125, 0.464], ["O", "4e", 0.253, 0.7211, 0.464], ["O", "4e", 0.3238, 0.0086, 0.255]], "relaxed_in": "r²SCAN", "starting_structure": "a calculated one from the Alexandria database"}, "values": {"host_band_gap_eV": 2.03, "stable_charges": [-1, -2, -3], "further_charges_may_be_stable": true, "transition_levels": [{"charges": "-1/-2", "above_valence_band_eV": null, "below_conduction_band_eV": null}, {"charges": "-2/-3", "above_valence_band_eV": 0.74, "below_conduction_band_eV": 1.29, "kind": "hole localised at the defect"}], "formation_energy_with_fermi_level_at_valence_band_top_eV": {"-1": null, "-2": 5.31, "-3": 6.05}, "formation_energy_with_fermi_level_in_mid_gap_eV": 3.01, "growth_for_these_energies": {"favours_the_defect": "most", "chemical_potentials_from_elements_at_0_K_eV": {"Rh": -0.41}, "in_equilibrium_with": ["the phases into which the crystal would decompose, in its place", "solid SrRh₂O₄ (structure by analogy)", "solid Sr₆Sb₂O₁₁ (structure by analogy)", "solid Sr₂Sb₂O₇ from the Materials Project", "solid Sr₆Rh₅O₁₅ from the Materials Project"]}, "opposite_growth": {"chemical_potentials_from_elements_at_0_K_eV": {"Rh": 0.0}, "in_equilibrium_with": ["the phases into which the crystal would decompose, in its place", "elemental Rh"], "adds_to_formation_energy_eV": 0.41}, "unpaired_electrons": {"-2": 1, "-3": 0}, "capture_of_a_carrier": {"charge_before": -2, "captures": "electron", "zero_phonon_line_eV": 1.29, "relaxation_energy_eV": 0.49, "mean_phonon_energy_meV": 72, "huang_rhys_factor": 6.8, "classical_barrier_to_nonradiative_capture_eV": 0.32, "emission_peak_if_radiative_eV": 0.8, "emission_width_at_300_K_eV": 0.47}}, "ground_state": {"method": "r²SCAN", "program": "our DFT code", "energy_above_hull_meV_per_atom": 19, "magnetic_order": "none"}, "notes_on_the_results": {"notes": ["Aligned by the mean electrostatic potential, HSE06's valence-band top lies 1.05 eV below r²SCAN's, and its conduction-band bottom 0.19 eV above r²SCAN's, whose gap is 0.79 eV with the supercell's settings. These values leave out spin–orbit coupling, which narrows the ground state's gap by 0.04 eV. Unless it is said below, a deep level stays put while those edges move, so its depth changes by that edge's shift.", "The level (−1/−2) isn't given: a further hole may well be held like the one before it, but this method can't show how deeply. At the level (−2/−3) the hole is localised on a single Rh (one with 6 O neighbours). Its energy is taken from the orbital that it empties, in the distorted cell with that orbital filled, since r²SCAN would spread it out, and moves with the valence-band top from r²SCAN to HSE06. It isn't known whether the defect can turn positive.", "At a charge of −3, its 6 nearest O (at first 2.07 Å away) move about 0.1 Å outwards. At a charge of −2 the defect has the localised hole. 64% of its orbital is on one Rh, with 14% in all on two O nearby. The Rh's 6 bonds to O, of 2.04 to 2.07 Å, shorten by between 0.01 and 0.05 Å.", "These energies put the crystal 19 meV per atom above its competing phases of other formulas, which is within the functional's error, so it is taken as level with them, which narrows the chemical potentials' range or fixes them.", "At a charge of −2 the defect can capture an electron from the conduction-band bottom, which frees 1.29 eV. The atoms then move, by 1.6 amu^½ Å in mass-weighted distance, and give 0.49 eV to phonons, so the emission peaks at 0.80 eV. Of that relaxation, 0.24 eV is the correction for the cell's size, mostly for the ions' polarisation beyond it. The motion and its forces are only those within the cell. By the forces that set off that motion, the phonons' mean energy is 72 meV, and so the Huang–Rhys factor is 6.8. That makes the band 0.44 eV wide at half its height in the cold, and 0.47 eV at 300 K. The two states' parabolas cross 0.32 eV up, which is the classical barrier to capture without light. Any error in HSE06's gap passes into these energies. Stiff modes rule the phonons' mean energy, so the Huang–Rhys factor is a lower bound. In our tests in GaN, this method's emission peaks were 0.15 to 0.9 eV too low.", "With the Fermi level at the valence-band top, Sb on Rh's site and a distant vacancy of Sb together cost 3.9 eV less, so there this vacancy may turn into such a pair. Whether a charge more positive than −1 is stable isn't known, since that turns on an energy that this method can't give.", "These numbers aren't settled, and are only for information. With the Fermi level at the valence-band top, the formation energy came out at 4.94 eV or less at a charge of 0 and 5.06 eV or less at −1. A bound isn't a run's energy, but that of the next charge with a weakly bound carrier added.", "O₂ is taken as no richer than at 1000 K and 1 bar, and all else is at 0 K. With the Fermi level less than 0.01 eV below the conduction-band bottom its energy is below zero, so it would form until it had pushed the Fermi level back.", "The size correction reaches 1.7 eV, so the energy at a charge of −3 is less sure.", "The remaining notes are on the crystal's structure and ground state.", "In our tests on compounds of Rh, Ir, Pd, Pt or Au with oxygen or a halogen, so narrow a gap in r²SCAN was typically 45 to 65% narrower than HSE06's, which may itself be too wide."]}, "run_times": {"this_property": ["Our DFT code, r²SCAN single point (20 atoms, 36 k-points): 11 s on 4 vCPUs (Intel Xeon).", "Our DFT code, HSE06 single point with band energies (20 atoms, 75 k-points, bands at 1 k-point): 3.1 min on 16 vCPUs (Intel Xeon).", "Our DFT code, r²SCAN single point with band energies (20 atoms, 80 k-points, bands at 4 k-points): 16 s on 4 vCPUs (Intel Xeon).", "Our DFT code, r²SCAN DFPT Γ-point phonons, permittivity and Born charges with their ground state (20 atoms, 96 k-points, further k-points of its own for the field's response): 2.6 min on 16 vCPUs (Intel Xeon).", "pydefect, finite-size charge corrections, 24 runs: 2 to 4 s each on 4 vCPUs (Intel Xeon), summing to 59 s.", "Its runs, timed or not, include those on the perfect crystal, and any on an element, but not those behind its hull of competing phases."]}}